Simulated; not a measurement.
{"material": "Co₂P on ZnO(000-1)", "family": "contacts to zinc oxide and gallium oxide", "design": {"semiconductor": "ZnO", "face": "(000-1)", "contact": "Co2P"}, "name": "Co₂P on ZnO(000-1)", "semiconductor": "ZnO", "semiconductor_face": "(000-1)", "contact": "Co2P", "contact_structure": "relaxed from COD 9009202", "contact_space_group": "Pnma", "spin": "collinear, started from parallel moments", "terminating_element": null, "segregated_element": null, "method": "Periodic cells of alternating semiconductor and contact, each with two interfaces and its own orientation of the contact, which takes the strain. The learned potential PET-MAD chose each cell's endings and arrangement. Our DFT code then relaxed all but the semiconductor's middle in r²SCAN (PAW, 480 eV). That build's own runs of the bulk crystals set its energies and levels against tables of the crystals' lattices, energies of formation and HSE06 band edges. Those tables and the comparison with measurements were made beforehand, with older builds of our DFT code. A barrier joins r²SCAN's Fermi level to the bulk's HSE06 band edges through the electrostatic potential in that middle, with spin–orbit coupling in the valence edge. It is the named face's, and the interface energy is the mean of that face's and the opposite one's. The interface energy is against the bulk semiconductor and the strained contact, whose strain energy is r²SCAN's, at the chemical potentials given, which are in the middle of any range that is left free, and against the pure element for any added atoms. What any stress in that crystal adds to their difference is taken out. The comparison with measurements doesn't test that strain energy. The interface energy with no reservoir has each cell at the potentials that favour it least, of those that the two crystals allow. A relaxation has settled once its forces are under 0.12 eV/Å and the next step promises under 0.03 eV, or once they are under 0.35 eV/Å and two steps have gained under 0.03 eV.", "check_against_measurements": {"summary": "This method failed its comparison with measurements on such contacts. Against published electron barriers of 28 contacts on ZnO and β-Ga₂O₃, it was 0.57 eV off (root mean square), and 0.28 eV too low on average. The difference between two contacts was 0.75 eV off, which is worse than the 0.25 eV of predicting none, as it makes barriers vary with the metal far more than measured ones do. Compounds and interface energies are unchecked. That comparison came before the search was made to favour stoichiometric faces, and a rerun of most of its cases was still worse than predicting none. The calculated gaps of ZnO and β-Ga₂O₃ are only 2.50 and 4.19 eV, against a measured 3.35 (as quoted in Allen's thesis, University of Canterbury, 2008) and 4.88 (as quoted by Mock et al., Physical Review B 96, 245205, 2017), so hole barriers are probably too low. So these values are this method's, and aren't known to be a real contact's.", "properties": {}}, "notes": ["with one cell, the barrier is that of the arrangement found, and another search could give a different one", "on this polar face the barrier is rough, as the potential's slope in the semiconductor's middle is followed in a straight line to the face", "every interface is clean and at 0 K; the search lets the outer 3 to 4 Å of each crystal mix, which for a reactive metal can take up most or all of the contact, as that may be only 11 Å thick", "the search is short and can miss the lowest arrangement, and the barriers have no image lowering or band bending", "the k-mesh is shifted to leave out the zone's centre, so states at a band's very edge aren't sampled; a negative barrier means that the Fermi level lies in the band, and its size is rough", "VASP supplied the band edges' small steps from the k-mesh to the true extrema, and the spin–orbit shift", "in choosing the cells, any more or less O than a stoichiometric face has was priced at whichever end of the semiconductor's range of chemical potentials favours it least", "the search could add or remove outer atoms, so the element that meets the contact needn't be the one that usually ends this face"], "caution": "Some of these results are doubtful; see the notes after them.", "electron_barrier_eV": -0.06, "hole_barrier_eV": 2.56, "hse06_band_gap_eV": 2.5, "interface_energy_J_per_m2": 1.43, "interface_energy_with_no_reservoir_J_per_m2": 1.83, "values_are": "means over the cells", "cells_without_a_result": 1, "barrier_standard_error_eV": 0.27, "barrier_standard_error_is": "from the 0.27 eV by which such a contact's cells usually scatter", "chemical_potentials_against_the_elements_eV": {"Zn": -1.64, "O": -1.64, "Co": -0.3, "P": -0.61}, "cells": [{"contact_face": "(010)", "contact_strains_percent": [-0.4, -0.9], "area_angstrom2": 36.3, "formula": "Co26O36P16Zn36", "electron_barrier_eV": -0.06, "hole_barrier_eV": 2.56, "interface_energy_J_per_m2": 1.43, "rough_electron_barrier_at_the_opposite_face_eV": null, "k_mesh": [6, 4, 1], "largest_force_eV_per_angstrom": 0.086, "relaxation_settled": true, "thickest_mixed_layer_angstrom": 0.0, "contact_atoms": 42, "contact_atoms_over_3.6_angstrom_from_the_semiconductors": 31, "structure_from_the_learned_potential": {"lattice_angstrom": [[4.858, 2.805, 0.0], [-3.239, 5.61, 0.0], [-1.659, 0.46, 37.294]], "species": ["Co", "Co", "P", "P", "Co", "Co", "P", "P", "Co", "Zn", "Zn", "Zn", "O", "O", "Zn", "O", "O", "Zn", "Zn", "Zn", "Zn", "O", "O", "O", "O", "Zn", "Zn", "Zn", "Zn", "O", "O", "O", "O", "Zn", "Zn", "Zn", "Zn", "O", "O", "O", "O", "Zn", "Zn", "Zn", "Zn", "O", "O", "O", "O", "Zn", "Zn", "Zn", "Zn", "O", "O", "O", "O", "Zn", "Zn", "Zn", "Zn", "O", "O", "O", "O", "Zn", "Zn", "Zn", "Zn", "O", "O", "O", "O", "Zn", "Zn", "Zn", "Zn", "O", "O", "O", "O", "Co", "P", "P", "Co", "Co", "P", "Co", "P", "Co", "Co", "Co", "P", "Co", "P", "Co", "Co", "Co", "P", "Co", "Co", "P", "Co", "Co", "P", "Co", "P", "Co", "Co", "Co", "P", "Co", "Co", "P"], "cartesian_positions_angstrom": [[2.874, 1.94, -14.693], [-1.618, 4.124, -14.709], [0.04, 5.486, -14.678], [1.67, 8.37, -14.614], [0.241, 2.202, -14.608], [1.92, 4.47, -14.614], [-1.518, 2.732, -13.175], [1.706, 2.79, -13.125], [3.735, 3.494, -12.998], [-1.594, 2.776, -10.817], [1.658, 2.809, -10.782], [4.814, 2.842, -10.882], [1.657, 6.574, -10.165], [1.602, 0.927, -10.142], [0.017, 5.621, -10.457], [3.21, 3.768, -10.018], [0.014, 3.73, -10.126], [3.233, 3.749, -8.066], [1.65, 6.573, -8.134], [1.594, 0.946, -8.118], [0.005, 3.72, -8.106], [0.01, 5.622, -7.577], [4.861, 2.809, -7.498], [3.239, 5.63, -7.497], [1.613, 2.798, -7.494], [-1.621, 2.814, -5.503], [0.003, 5.614, -5.557], [0.002, 0.0, -5.504], [1.617, 2.803, -5.5], [1.61, 6.544, -4.917], [1.63, 0.93, -4.918], [3.239, 3.744, -4.913], [0.001, 3.755, -4.92], [1.619, 6.545, -2.929], [1.619, 0.935, -2.929], [3.239, 3.74, -2.929], [0.0, 3.74, -2.929], [-1.619, 2.805, -2.296], [0.0, 5.61, -2.296], [0.0, 0.0, -2.296], [1.619, 2.805, -2.296], [-1.619, 2.805, -0.316], [0.0, 5.61, -0.316], [0.0, 0.0, -0.316], [1.619, 2.805, -0.316], [1.619, 6.545, 0.316], [1.619, 0.935, 0.316], [3.239, 3.74, 0.316], [0.0, 3.74, 0.316], [1.619, 6.545, 2.296], [1.619, 0.935, 2.296], [3.239, 3.74, 2.296], [0.0, 3.74, 2.296], [-1.619, 2.805, 2.929], [0.0, 5.61, 2.929], [0.0, 0.0, 2.929], [1.619, 2.805, 2.929], [-1.617, 2.808, 4.89], [0.005, 5.596, 4.894], [-0.005, -0.006, 4.891], [1.612, 2.803, 4.888], [1.62, 6.542, 5.552], [1.62, 0.93, 5.528], [3.233, 3.74, 5.54], [-0.001, 3.731, 5.572], [-1.592, 6.544, 7.474], [3.213, 3.758, 7.487], [1.623, 6.528, 7.507], [-0.016, 3.71, 7.537], [-0.0, 0.026, 8.123], [-0.004, 5.602, 8.151], [1.639, 2.78, 8.187], [3.218, 5.588, 8.213], [4.83, 2.809, 10.022], [0.097, 5.486, 10.108], [1.535, 2.811, 10.132], [-1.623, 2.896, 10.205], [1.578, 6.581, 10.682], [-0.002, 3.703, 10.721], [-1.562, 6.509, 10.84], [3.186, 3.742, 10.895], [1.594, 7.42, 12.419], [-1.691, 6.056, 12.47], [3.352, 3.259, 12.526], [0.064, 1.07, 13.935], [-0.433, 6.967, 13.929], [0.113, 3.215, 14.03], [2.121, 3.932, 14.042], [1.652, 6.013, 14.042], [-1.469, 4.583, 14.056], [1.188, 2.438, 15.785], [-1.458, 2.62, 15.744], [3.242, 3.211, 15.774], [1.559, 7.399, 15.735], [-1.579, 5.972, 15.749], [0.425, 5.002, 15.724], [-0.098, 0.98, 17.461], [-0.332, 7.0, 17.458], [0.052, 3.19, 17.479], [-1.505, 4.619, 17.457], [2.11, 3.966, 17.48], [1.658, 6.037, 17.457], [1.196, 2.441, 19.19], [-1.464, 2.61, 19.186], [3.246, 3.214, 19.197], [1.567, 7.397, 19.17], [-1.59, 5.983, 19.169], [0.399, 5.005, 19.191], [-0.09, 0.976, 20.939], [-0.361, 6.984, 20.91], [0.068, 3.192, 20.896], [-1.51, 4.616, 20.861], [2.129, 3.969, 20.927], [1.646, 6.032, 20.872]]}, "structure_relaxed_in_r2scan": {"lattice_angstrom": [[4.858, 2.805, 0.0], [-3.239, 5.61, 0.0], [-1.592, 0.361, 37.401]], "species": ["Co", "Co", "P", "P", "Co", "Co", "P", "P", "Co", "Zn", "Zn", "Zn", "O", "O", "Zn", "O", "O", "Zn", "Zn", "Zn", "Zn", "O", "O", "O", "O", "Zn", "Zn", "Zn", "Zn", "O", "O", "O", "O", "Zn", "Zn", "Zn", "Zn", "O", "O", "O", "O", "Zn", "Zn", "Zn", "Zn", "O", "O", "O", "O", "Zn", "Zn", "Zn", "Zn", "O", "O", "O", "O", "Zn", "Zn", "Zn", "Zn", "O", "O", "O", "O", "Zn", "Zn", "Zn", "Zn", "O", "O", "O", "O", "Zn", "Zn", "Zn", "Zn", "O", "O", "O", "O", "Co", "P", "P", "Co", "Co", "P", "Co", "P", "Co", "Co", "Co", "P", "Co", "P", "Co", "Co", "Co", "P", "Co", "Co", "P", "Co", "Co", "P", "Co", "P", "Co", "Co", "Co", "P", "Co", "Co", "P"], "cartesian_positions_angstrom": [[2.825, 1.944, -14.714], [-1.663, 4.172, -14.76], [-0.001, 5.489, -14.611], [1.592, 8.373, -14.552], [0.107, 2.201, -14.649], [1.895, 4.516, -14.669], [-1.637, 2.779, -13.218], [1.585, 2.832, -13.205], [3.621, 3.524, -12.953], [-1.596, 2.755, -10.853], [1.658, 2.809, -10.849], [4.812, 2.827, -10.92], [1.657, 6.567, -10.166], [1.592, 0.923, -10.161], [0.012, 5.618, -10.452], [3.206, 3.747, -10.033], [0.009, 3.723, -10.139], [3.231, 3.737, -8.099], [1.656, 6.57, -8.164], [1.586, 0.947, -8.16], [0.004, 3.709, -8.144], [0.005, 5.617, -7.576], [4.862, 2.803, -7.491], [3.238, 5.62, -7.492], [1.608, 2.791, -7.488], [-1.621, 2.812, -5.52], [0.002, 5.612, -5.579], [0.004, -0.003, -5.52], [1.616, 2.801, -5.516], [1.609, 6.54, -4.906], [1.63, 0.928, -4.906], [3.241, 3.742, -4.903], [0.0, 3.753, -4.908], [1.619, 6.545, -2.929], [1.619, 0.935, -2.929], [3.239, 3.74, -2.929], [0.0, 3.74, -2.929], [-1.619, 2.805, -2.296], [0.0, 5.61, -2.296], [0.0, 0.0, -2.296], [1.619, 2.805, -2.296], [-1.619, 2.805, -0.316], [0.0, 5.61, -0.316], [0.0, 0.0, -0.316], [1.619, 2.805, -0.316], [1.619, 6.545, 0.316], [1.619, 0.935, 0.316], [3.239, 3.74, 0.316], [0.0, 3.74, 0.316], [1.619, 6.545, 2.296], [1.619, 0.935, 2.296], [3.239, 3.74, 2.296], [0.0, 3.74, 2.296], [-1.619, 2.805, 2.929], [0.0, 5.61, 2.929], [0.0, 0.0, 2.929], [1.619, 2.805, 2.929], [-1.611, 2.821, 4.908], [0.013, 5.6, 4.912], [-0.002, 0.004, 4.902], [1.614, 2.814, 4.901], [1.624, 6.554, 5.538], [1.625, 0.939, 5.506], [3.236, 3.749, 5.522], [0.007, 3.737, 5.57], [-1.586, 6.557, 7.468], [3.219, 3.774, 7.488], [1.627, 6.559, 7.519], [0.002, 3.719, 7.568], [0.007, 0.054, 8.107], [0.001, 5.619, 8.111], [1.658, 2.784, 8.173], [3.219, 5.606, 8.167], [4.85, 2.864, 10.028], [0.102, 5.527, 10.098], [1.573, 2.802, 10.146], [-1.636, 2.926, 10.196], [1.575, 6.627, 10.6], [0.013, 3.717, 10.596], [-1.54, 6.512, 10.852], [3.195, 3.802, 10.846], [1.56, 7.419, 12.428], [-1.683, 5.955, 12.488], [3.351, 3.266, 12.485], [0.06, 1.006, 13.979], [-0.468, 6.896, 14.023], [0.143, 3.145, 13.902], [2.137, 3.846, 14.041], [1.668, 5.926, 13.954], [-1.472, 4.48, 14.061], [1.174, 2.348, 15.762], [-1.386, 2.529, 15.848], [3.241, 3.095, 15.744], [1.546, 7.265, 15.728], [-1.617, 5.858, 15.742], [0.429, 4.872, 15.766], [-0.055, 0.854, 17.516], [-0.354, 6.914, 17.499], [0.107, 3.132, 17.524], [-1.489, 4.544, 17.488], [2.16, 3.852, 17.497], [1.705, 5.933, 17.462], [1.172, 2.352, 19.253], [-1.482, 2.54, 19.246], [3.229, 3.086, 19.275], [1.568, 7.271, 19.234], [-1.621, 5.88, 19.225], [0.44, 4.934, 19.186], [-0.068, 0.874, 20.969], [-0.349, 6.858, 20.909], [0.1, 3.121, 21.003], [-1.483, 4.542, 20.941], [2.165, 3.867, 21.008], [1.695, 5.929, 20.993]]}}], "notes_on_the_results": {"why_null": "Values of rough_electron_barrier_at_the_opposite_face_eV that aren't known to be sound are left out.", "notes": ["at electron barriers under 0.37 eV the Fermi level is inside r²SCAN's own conduction band, whose electrons may hold the barrier up", "the search could add or remove atoms at the chemical potentials given, as if from a reservoir, and the interface energy includes what that gained; had the two crystals been their only source, with pure elements left over, the same cells would give 1.83 J/m², or less if those elements reacted in turn", "the learned potential has no spin; in r²SCAN the moments were started parallel, and some may have turned over; no other start was tried, though another order may lie lower, and the real crystal may be antiferromagnetic or nonmagnetic"]}, "run_times": ["structure search with the learned potential PET-MAD, 2 runs (114 to 133 atoms): 706 to 728 s each on 16 vCPUs (AMD EPYC).", "r²SCAN relaxation in our DFT code (114 atoms): 7,050 s on 16 vCPUs (Intel Xeon).", "r²SCAN relaxation in our DFT code, with no result: 1,579 s on 16 vCPUs (AMD EPYC).", "r²SCAN relaxation of a contact's cell in our DFT code (114 atoms): 186 s on 32 vCPUs (AMD EPYC).", "r²SCAN single point of a contact's cell in our DFT code (114 atoms): 208 s on 60 vCPUs (AMD EPYC).", "r²SCAN single point of the bulk semiconductor in our DFT code (4 atoms): 3 s on 16 vCPUs (AMD EPYC).", "r²SCAN single points of the bulk references in our DFT code, 6 runs (2 to 12 atoms): 3 to 27 s each on 8 vCPUs (AMD EPYC, Intel Xeon).", "r²SCAN relaxation of the bulk contact, strained and unstrained, in our DFT code (12 atoms): 367 s on 4 vCPUs (Intel Xeon)."]}